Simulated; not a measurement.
{"formula": "Ag3SnF7", "space_group": "Cm", "property": "electric field gradients and quadrupole couplings", "method": {"name": "r²SCAN", "program": "dft", "known_error": "In our tests on 74 crystals, 83 quadrupole couplings of various elements lay typically 10% from the measured ones, and within 25% four times in five, though small ones can be far off."}, "notes": ["The gradients are for atoms at rest. Vzz is the tensor's principal value of largest size. A site's number counts its element's sites in the structure's order.", "Spin–orbit coupling is left out, which can move the gradients at and beside Sn. In our tests it moved some heavy elements' by next to nothing, and Bi's in Bi₂Se₃ by over half.", "The remaining notes are on the crystal's structure and ground state.", "r²SCAN puts Cu's and Ag's filled d levels too high, so such a compound's gap is typically 1 to 2 eV too narrow, and can close.", "With spin–orbit coupling a gap in r²SCAN is usually too narrow, so it needn't be nearer the real one than the gap without."], "caution": "Some of these results are doubtful; see the notes after them.", "values": {"sites": {"Ag1": {"Vzz_1e21_V_per_m2": 5.23, "asymmetry": 0.2, "Vzz_axis": "at 67° to its shortest bond (to F)"}, "Ag2": {"Vzz_1e21_V_per_m2": -4.93, "asymmetry": 0.43, "Vzz_axis": "at 22° to its shortest bond (to F)"}, "Sn": {"Vzz_1e21_V_per_m2": 2.86, "asymmetry": 0.45}, "F1": {"Vzz_1e21_V_per_m2": 10.4, "asymmetry": 0.11}, "F2": {"Vzz_1e21_V_per_m2": 11.4, "asymmetry": 0.03}, "F3": {"Vzz_1e21_V_per_m2": 8.89, "asymmetry": 0.29}, "F4": {"Vzz_1e21_V_per_m2": 10.0, "asymmetry": 0.91}, "F5": {"Vzz_1e21_V_per_m2": 9.22, "asymmetry": 0.44}}}, "structure": {"cell": {"a": 7.939, "b": 7.881, "c": 5.92, "beta": 121.99}, "sites": [["Ag", "2a", 0, 0, 0], ["Ag", "4b", 0.0093, 0.2472, 0.3947], ["Sn", "2a", 0.4781, 0, 0.8682], ["F", "2a", 0.2142, 0, 0.4928], ["F", "2a", 0.3209, 0, 0.038], ["F", "2a", 0.637, 0, 0.6998], ["F", "4b", 0.178, 0.3436, 0.1707], ["F", "4b", 0.4046, 0.2462, 0.734]], "relaxed_in": "r²SCAN", "starting_structure": "a calculated one from the Alexandria database"}, "ground_state": {"method": "r²SCAN", "program": "dft", "energy_above_hull_meV_per_atom": 30, "magnetic_order": "none"}, "notes_on_the_results": {"notes": ["By Löwdin's projections, Ag1's d orbitals hold 9.95 electrons, and dxy + dx²−y² − (dxz + dyz)/2 − dz² is +0.01, with z along the axis of Vzz; Ag2's d orbitals hold 9.96 electrons, and dxy + dx²−y² − (dxz + dyz)/2 − dz² is +0.01, with z along the axis of Vzz. These counts move charge from anions to cations, so they compare only between sites with like neighbours, and to about 0.03 electron. A positive imbalance makes Vzz more positive, but uneven p orbitals, which aren't counted, often outweigh it.", "Where the asymmetry is near 1, Vzz's sign and axis say little."]}, "run_times": {"this_property": ["r²SCAN single point with electric field gradients (11 atoms, 252 k-points): 24 s on 4 vCPUs (AMD EPYC).", "r²SCAN single point (11 atoms, 252 k-points): 33 s on 4 vCPUs (AMD EPYC).", "Together these used 3.8 vCPU-minutes."]}}